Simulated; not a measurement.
{"formula": "SnSe2", "space_group": "Fd-3m", "property": "Seebeck coefficient against doping and temperature", "of": {"carriers": "holes"}, "method": {"name": "Boltzmann equation at a constant relaxation time, on HSE06's bands with spin–orbit coupling, as our own script fitted them to its levels and r²SCAN's", "program": "The DFT code and BoltzTraP2 26.3.1", "known_error": "In our tests on 16 doped crystals with gaps under 1 eV in r²SCAN, it missed 66 measured coefficients by 20 μV/K in the median, and nine in ten by under 70."}, "notes": ["BoltzTraP2 interpolated the bands from 193 k-points that symmetry leaves distinct, and misses further points near the edges by about 3 meV.", "Each mass is that of one parabolic band with as many holes and the same conductivity or Seebeck coefficient. Those are of the holes alone, and count the undoped crystal's own among them.", "While one sign of carrier conducts, the coefficient depends on how the relaxation time changes with energy, and not on its length. The second set of values has scattering in proportion to the density of states, which in doped crystals missed measurements by more, nearly always falling short, and sometimes had the wrong sign.", "Doping only moves the Fermi level in the static crystal's bands, which is crude at 10²¹ per cm³. Phonon drag and polarons are left out, and whether the crystal can be so doped or so heated isn't calculated."], "caution": "Some of these results are doubtful; see the notes after them.", "structure": {"origin_choice": 2, "cell": {"a": 10.843}, "sites": [["Sn", "16c", 0, 0, 0], ["Se", "32e", 0.2501, 0.2501, 0.2501]], "relaxed_in": "r²SCAN+rVV10", "starting_structure": "a guess, made by putting other elements into another crystal's structure, and relaxing or resizing it with learned potentials"}, "values": {"net_doping_per_cm3": [1e+18, 1e+19, 1e+20, 1e+21], "seebeck_coefficient_microvolt_per_K": {"300 K": [715, 517, 320, 126], "600 K": [769, 574, 375, 177], "900 K": [41, 574, 411, 215]}, "seebeck_coefficient_with_scattering_by_density_of_states_microvolt_per_K": {"300 K": [676, 479, 285, 114], "600 K": [687, 551, 354, 158], "900 K": [-522, 166, 386, 197]}, "conductivity_over_relaxation_time_1e18_per_ohm_m_s": {"300 K": [0.04, 0.4, 3.9, 36], "600 K": [0.032, 0.32, 3.2, 29], "900 K": [0.085, 0.27, 2.6, 24]}, "undoped_seebeck_coefficient_microvolt_per_K": {"600 K": -298, "900 K": -243}, "undoped_seebeck_coefficient_with_scattering_by_density_of_states_microvolt_per_K": {"600 K": -761, "900 K": -520}, "undoped_conductivity_over_relaxation_time_1e18_per_ohm_m_s": {"600 K": 0.0028, "900 K": 0.097}, "undoped_carriers_of_each_sign_per_cm3": {"600 K": 2.5e+16, "900 K": 9.4e+17}, "fermi_level_below_the_valence_band_top_eV": {"300 K": [-0.15, -0.09, -0.03, 0.05], "600 K": [-0.36, -0.24, -0.12, 0.01], "900 K": [-0.55, -0.41, -0.23, -0.03]}, "conductivity_mass_in_electron_masses": {"300 K": [0.71, 0.71, 0.72, 0.77], "600 K": [0.89, 0.89, 0.89, 0.97], "900 K": [1.1, 1.1, 1.1, 1.2]}, "seebeck_mass_in_electron_masses": {"300 K": [5.6, 5.6, 5.5, 4.8], "600 K": [4.3, 4.3, 4.3, 3.9], "900 K": [3.8, 3.8, 3.8, 3.6]}, "highest_power_factor_over_relaxation_time_1e10_W_per_m_K2_s": {"300 K": 65, "600 K": 92, "900 K": 110}, "doping_at_that_power_factor_per_cm3": {"300 K": 6e+20, "600 K": 9e+20, "900 K": 1e+21}, "seebeck_coefficient_at_that_power_factor_microvolt_per_K": {"300 K": 175, "600 K": 187, "900 K": 215}, "gap_of_these_bands_eV": 0.92}, "ground_state": {"method": "r²SCAN+rVV10", "program": "dft", "energy_above_hull_meV_per_atom": 6, "magnetic_order": "none"}, "notes_on_the_results": {"notes": ["The bands are r²SCAN's, corrected by a fit to HSE06's own levels at 45 k-points. Near the edges the fit misses a point that is left out of it by about 8 meV, on average.", "The bands have a gap of 0.92 eV, against a gap of 0.57 eV in r²SCAN with spin–orbit coupling.", "Within 0.3 eV of their top, the valence bands have maxima at a point near k = (0.6, 0.6, 0.01) (12 valleys), at L (4 valleys, 0.02 eV lower), at Γ (one valley, 0.11 eV lower), at Γ (one valley, 0.20 eV lower) and further off at other points. Here k is in the reciprocal axes of the conventional cell. Valleys with a barrier of under 15 meV between them count as one.", "The undoped crystal's own electrons and holes change the coefficient by 10 μV/K or more up to 10¹⁹ per cm³ at 900 K, and the second set's often at heavier doping and lower temperature too. Those values hang on the gap, and on giving electrons and holes the same relaxation time.", "The undoped values hang on the gap, and the coefficient above all on the assumption that electrons and holes have the same relaxation time. At 600 K they hold only for a perfect crystal, since a real one's defects can outnumber so few carriers. At 600 K the coefficient can be tens of μV/K off, since the sums count no state over 18 kT from the Fermi level. At 300 K the gap is too wide for the sums to give them.", "The highest power factor is sought among the dopings of 10¹⁷ to 10²¹ per cm³ that give the coefficient the carriers' own sign, and leave the Fermi level within 0.5 eV of the gap. At 900 K it is still rising at one of those limits.", "The remaining notes are on the crystal's structure and ground state.", "The crystal lies 6 meV per atom above another structure of this formula, a measured one (COD 1548807) in space group P-3m1.", "At its size, the gap in r²SCAN+rVV10 is typically 20 to 40% too narrow, by our tests, and can be under half the real one."]}, "run_times": {"this_property": ["r²SCAN single point, 2 runs (12 atoms): 7 s (3×3×3 k-mesh) and 8 s (5×5×5 k-mesh) on 4 vCPUs (AMD EPYC).", "r²SCAN single point with band energies, 2 runs (12 atoms, 4×4×4 k-mesh): 14 s (bands at 9 k-points) and 21 s (bands at 33 k-points) on 4 vCPUs (AMD EPYC).", "r²SCAN+SOC single point with band energies, 6 runs (12 atoms, 4×4×4 k-mesh): from 12 s (bands at 10 k-points) to 60 s (bands at 69 k-points) on 16 vCPUs, summing to 3.0 min.", "Gaussian-process model of a hybrid's correction to the bands, 4 runs: 2 s each on 4 vCPUs (AMD EPYC), summing to 8 s.", "HSE06+SOC single point with band energies, 6 runs (12 atoms, 16 k-points, light settings): from 74 s to 2.3 min (both of those: bands at 6 k-points) on 32 vCPUs (Intel Xeon), summing to 9.8 min.", "BoltzTraP2, band interpolation and Boltzmann transport (12 atoms, 15 bands, 193 irreducible k-points): 8 s on 4 vCPUs (AMD EPYC).", "BoltzTraP2, band interpolation and search for valleys (12 atoms, 15 bands, 193 irreducible k-points): 4 s on 4 vCPUs (AMD EPYC).", "Together these used 6.1 vCPU-hours."]}}